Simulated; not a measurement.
{"formula": "C24H20Cd2Cl2N12O2", "space_group": "P-1", "property": "spin–orbit splittings at the band edges", "method": {"name": "r²SCAN with spin–orbit coupling", "program": "dft", "known_error": "In our tests on 11 semiconductors with no atom heavier than tellurium, r²SCAN's split-off energies were typically 5% under the measured ones (in Carrier and Wei, arXiv:cond-mat/0403409), while its gaps are usually too narrow, and its spin splittings have had only one test against measurement (Sakano et al., arXiv:1205.3005)."}, "notes": ["The bands, and so the gap, were made self-consistent with spin–orbit coupling, with no atom moved.", "The crystal has an inversion, which with time reversal keeps every level twofold, so no band's spins are split.", "Coordinates of k are in the reciprocal axes of the conventional cell.", "The remaining notes are on the crystal's structure and ground state.", "r²SCAN makes azides too stable beside N₂. So an azide can seem stable though the real one would release energy by giving off N₂.", "The gap in r²SCAN+rVV10 is typically 20 to 30% too narrow, by our tests."], "structure": {"cell": {"a": 8.374, "b": 8.819, "c": 9.984, "alpha": 72.62, "beta": 87.12, "gamma": 82.94}, "sites": [["Cd", "2i", 0.1393, 0.3292, 0.0917], ["C", "2i", 0.0555, 0.9685, 0.8786], ["C", "2i", 0.1062, 0.731, 0.6359], ["C", "2i", 0.1021, 0.926, 0.7481], ["C", "2i", 0.1415, 0.0538, 0.9439], ["C", "2i", 0.1794, 0.0248, 0.6348], ["C", "2i", 0.1929, 0.8181, 0.5228], ["C", "2i", 0.2264, 0.9688, 0.521], ["C", "2i", 0.296, 0.1194, 0.8951], ["C", "2i", 0.4208, 0.0384, 0.8376], ["C", "2i", 0.4277, 0.7407, 0.1886], ["C", "2i", 0.4389, 0.8905, 0.2036], ["C", "2i", 0.4447, 0.3291, 0.8748], ["O", "2i", 0.3423, 0.4299, 0.5203], ["N", "2i", 0.0412, 0.6758, 0.2884], ["N", "2i", 0.0499, 0.6286, 0.1918], ["N", "2i", 0.0588, 0.5845, 0.0891], ["N", "2i", 0.061, 0.7839, 0.7455], ["N", "2i", 0.0817, 0.0824, 0.0614], ["N", "2i", 0.3109, 0.2597, 0.9177], ["H", "2i", 0.0725, 0.6155, 0.6378], ["H", "2i", 0.2008, 0.1436, 0.6342], ["H", "2i", 0.2273, 0.7669, 0.4384], ["H", "2i", 0.2877, 0.0451, 0.4328], ["H", "2i", 0.3337, 0.3954, 0.4374], ["H", "2i", 0.3225, 0.6788, 0.2238], ["H", "2i", 0.3391, 0.9539, 0.2453], ["H", "2i", 0.4117, 0.9211, 0.8272], ["H", "2i", 0.4533, 0.3967, 0.5466], ["H", "2i", 0.4504, 0.4442, 0.8919], ["Cl", "2i", 0.3752, 0.2988, 0.2481]], "relaxed_in": "r²SCAN+rVV10", "starting_structure": "a measured one from the Crystallography Open Database"}, "values": {"r²SCAN_gap_without_the_coupling_eV": 1.98, "r²SCAN_gap_with_the_coupling_eV": 1.98, "valence_top_at": "zone-boundary point k = (0.5, 0, 0.5)", "conduction_bottom_at": "zone-boundary point k = (0.5, 0, 0)", "valence_spin_splitting_meV": 0, "valence_spin_splitting_coefficient_α_eV_Å": 0, "conduction_spin_splitting_meV": 0, "conduction_spin_splitting_coefficient_α_eV_Å": 0}, "ground_state": {"method": "r²SCAN+rVV10", "program": "dft", "energy_above_hull_meV_per_atom": 258, "magnetic_order": "none"}, "notes_on_the_results": {"notes": ["Without the coupling, neither edge is a threefold level that lies clear of the other bands, so no split-off energy is given.", "The remaining notes are on the crystal's structure and ground state.", "Its volume ends 7% smaller than in the measured structure from which it began. The calculation leaves out thermal and zero-point expansion."]}, "run_times": {"this_property": ["r²SCAN single point, 2 runs (62 atoms): 12 s (18 k-points) and 26 s (72 k-points) on 16 vCPUs (AMD EPYC).", "r²SCAN single point with band energies, 2 runs (62 atoms, 18 k-points): 29 s (bands at 49 k-points) and 38 s (bands at 70 k-points) on 16 vCPUs (AMD EPYC).", "r²SCAN+SOC single point with band energies (62 atoms, 18 k-points, with a search for the band edges over many further k-points): 40 s on 16 vCPUs (AMD EPYC).", "Together these used 39 vCPU-minutes."]}}